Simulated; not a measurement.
{"formula": "La2Pt9Ga", "space_group": "Cmmm", "property": "electric field gradients and quadrupole couplings", "method": {"name": "r²SCAN", "program": "dft", "known_error": "These runs use's own PAW data, which differ from the ground state's."}, "notes": ["The gradients are for atoms at rest. Vzz is the tensor's principal value of largest size. A coupling is the size of eQVzz/h, for the isotope's tabulated quadrupole moment Q (Stone, IAEA, INDC(NDS)-0833, 2021). A site's number counts its element's sites in the structure's order.", "Spin–orbit coupling is left out, which can move the gradients at and beside Pt. In our tests it moved some heavy elements' by next to nothing, and Bi's in Bi₂Se₃ by over half."], "caution": "Some of these results are doubtful; see the notes after them.", "values": {"sites": {"La": {"Vzz_1e21_V_per_m2": 15.9, "asymmetry": 0.19, "isotope": "139La", "quadrupole_coupling_size_MHz": 79.0, "highest_NQR_line_MHz": 16.9}, "Pt1": {"Vzz_1e21_V_per_m2": -20.7, "asymmetry": 0.75, "Vzz_axis": "along b"}, "Pt2": {"Vzz_1e21_V_per_m2": -22.3, "asymmetry": 0.96, "Vzz_axis": "at 29° to its shortest bond (to Pt)"}, "Pt3": {"Vzz_1e21_V_per_m2": 18.6, "asymmetry": 0.22, "Vzz_axis": "at 49° to its shortest bond (to Ga)"}, "Pt4": {"Vzz_1e21_V_per_m2": -19.0, "asymmetry": 0.11, "Vzz_axis": "at 45° to its shortest bond (to Ga)"}, "Ga": {"Vzz_1e21_V_per_m2": 8.95, "asymmetry": 0.42, "isotope": "69Ga", "quadrupole_coupling_size_MHz": 37.0, "highest_NQR_line_MHz": 19.0}}}, "structure": {"cell": {"a": 5.508, "b": 9.167, "c": 8.827}, "sites": [["La", "4k", 0, 0, 0.2368], ["Pt", "2b", 0.5, 0, 0], ["Pt", "4e", 0.25, 0.25, 0], ["Pt", "4f", 0.25, 0.25, 0.5], ["Pt", "8n", 0, 0.3361, 0.2542], ["Ga", "2c", 0.5, 0, 0.5]], "relaxed_in": "r²SCAN", "starting_structure": "a guess, made by putting other elements into another crystal's structure, and relaxing or resizing it with learned potentials"}, "ground_state": {"method": "r²SCAN", "program": "dft", "energy_above_hull_meV_per_atom": 0, "magnetic_order": "none"}, "notes_on_the_results": {"notes": ["By Löwdin's projections in the DFT code, Pt1's d orbitals hold 8.95 electrons, and dxy + dx²−y² − (dxz + dyz)/2 − dz² is +0.14, with z along the axis of Vzz; Pt2's d orbitals hold 8.98 electrons, and dxy + dx²−y² − (dxz + dyz)/2 − dz² is +0.13, with z along the axis of Vzz; Pt4's d orbitals hold 9.00 electrons, and dxy + dx²−y² − (dxz + dyz)/2 − dz² is +0.18, with z along the axis of Vzz. These counts move charge from anions to cations, so they compare only between sites with like neighbours, and to about 0.03 electron. A positive imbalance makes Vzz more positive, but uneven p orbitals, which aren't counted, often outweigh it.", "The gradient at Pt1, Pt2, Pt3 and Pt4 is what is left of large parts that cancel.", "At La and Ga, a coarser mesh of k-points may change the gradient by up to a quarter, or by 0.04 × 10²¹ V/m² where it is small.", "We haven't compared a gradient at Pt1, Pt2, Pt3 and Pt4 with measurement, so the known error doesn't cover it.", "Where the asymmetry is near 1, Vzz's sign and axis say little."]}, "run_times": {"this_property": ["r²SCAN single point with electric field gradients (12 atoms, 864 k-points): 2.4 min on 4 vCPUs (Intel Xeon).", "r²SCAN single point with electric field gradients on a coarser k-mesh as a check (12 atoms, 384 k-points): 81 s on 4 vCPUs (Intel Xeon).", "r²SCAN single point (12 atoms, 384 k-points): 57 s on 4 vCPUs (AMD EPYC).", "Together these used 19 vCPU-minutes."]}}